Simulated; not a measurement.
{"formula": "Zn7Ga12Al", "space_group": "R-3", "property": "Bader charges", "method": {"name": "r²SCAN, with Bader's analysis of the density", "program": "our DFT code", "known_error": "In our tests on over 100 crystals, our DFT code's and VASP's mean charges of an element differed by 0.01 e in the median, and by about 0.3 e at most, in perchlorates, where our DFT code's match a calculation with all the electrons."}, "notes": ["Sites are numbered by element in the order of the structure's list, and are given only where an element's atoms differ by 0.05 e or more.", "A Bader charge is not an oxidation state: in a salt it's usually smaller, and in an alloy it also counts how the atoms share the space.", "Our own script averages the atoms' charges, and gives any maximum of the density on a bond between two like atoms of a non-metal or metalloid to those atoms.", "Electrons between the atoms, as in an electride, count as an atom's unless the density has a maximum there."], "caution": "The crystal's structure or ground state is in some doubt; see the notes after the results.", "values": {"mean_charges_e": {"Zn": -0.07, "Ga": -0.05, "Al": 1.08}, "charges_of_unlike_sites_e": {"Zn1": 0.05, "Zn2": -0.09, "Ga1": 0.02, "Ga2": -0.12}, "mean_basin_volumes_Å3": {"Zn": 16.5, "Ga": 18.7, "Al": 10.6}}, "structure": {"cell": {"a": 10.889, "c": 10.253}, "sites": [["Zn", "3a", 0, 0, 0], ["Zn", "18f", 0.0522, 0.5013, 0.1733], ["Ga", "18f", -0.0407, 0.2037, 0.0896], ["Ga", "18f", -0.0109, 0.1412, 0.7251], ["Al", "3b", 0, 0, 0.5]], "relaxed_in": "r²SCAN", "starting_structure": "a calculated one from the Alexandria database"}, "ground_state": {"method": "r²SCAN", "program": "our DFT code", "energy_above_hull_meV_per_atom": 108, "magnetic_order": "none"}, "notes_on_the_results": {"notes": ["The remaining notes are on the crystal's structure and ground state.", "The crystal's relaxation moved far from the starting structure."]}, "run_times": {"this_property": ["Our DFT code, r²SCAN single point with Bader charges (20 atoms, 275 k-points): 14 s on 16 vCPUs (AMD EPYC)."]}}